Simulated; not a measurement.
{"formula": "Co4PdSe8", "space_group": "F-43m", "property": "band gap", "method": {"name": "HSE06, without phonons or spin–orbit coupling", "program": "dft", "known_error": "In our tests HSE06 closed several narrow gaps, of up to 0.3 eV, and an optical one of 0.75 eV. A zero can also be false where the real crystal has a lower symmetry."}, "notes": ["The calculation keeps the crystal's symmetry, so it could miss a gap that needs orbitals or charges to order, or atoms to pair."], "structure": {"cell": {"a": 9.973}, "sites": [["Co", "16e", 0.3785, 0.3785, 0.3785], ["Pd", "4a", 0, 0, 0], ["Se", "16e", 0.1394, 0.1394, 0.1394], ["Se", "16e", 0.6132, 0.6132, 0.6132]], "relaxed_in": "r²SCAN", "starting_structure": "a calculated one from the Alexandria database"}, "values": {"band_gap_eV": 0.0}, "ground_state": {"method": "r²SCAN", "program": "dft", "energy_above_hull_meV_per_atom": 32, "band_gap_eV": 0.0, "magnetic_order": "none"}, "run_times": {"this_property": ["HSE06 single point with band energies (13 atoms, 4×4×4 k-mesh, bands at 2 k-points): 67 s on 16 vCPUs (Intel Xeon).", "HSE06 single point (13 atoms, 4×4×4 k-mesh): 24 s on 16 vCPUs (AMD EPYC).", "Together these used 24 vCPU-minutes."]}}